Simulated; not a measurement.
{"formula": "Y4Pd2Ag", "space_group": "R-3m", "property": "electric field gradients and quadrupole couplings", "method": {"name": "r²SCAN", "program": "our DFT code", "known_error": "In our tests on 74 crystals, 83 quadrupole couplings of various elements lay typically 10% from the measured ones, and within 25% four times in five, though small ones can be far off."}, "notes": ["The gradients are for atoms at rest. Vzz is the tensor's principal value of largest size. A coupling is the size of eQVzz/h, for the isotope's tabulated quadrupole moment Q (Stone, IAEA, INDC(NDS)-0833, 2021). A site's number counts its element's sites in the structure's order.", "The gradient at Pd is what is left of large parts that cancel. In our repeats of gradients over 0.3 × 10²¹ V/m² that passed our other checks, our DFT code's and VASP's sizes differed by over a quarter at 3 of 36 sites of Pd and 12 of 55 of Pt."], "caution": "Some of these results are doubtful; see the notes after them.", "values": {"sites": {"Y1": {"Vzz_1e21_V_per_m2": -5.37, "asymmetry": 0.0}, "Y2": {"Vzz_1e21_V_per_m2": 4.92, "asymmetry": 0.0}, "Pd": {"Vzz_1e21_V_per_m2": 0.76, "asymmetry": 0.0, "Vzz_axis": "along c (towards a neighbouring Y)", "isotope": "105Pd", "quadrupole_coupling_size_MHz": 12.1, "highest_NQR_line_MHz": 3.62}, "Ag": {"Vzz_1e21_V_per_m2": 0.18, "asymmetry": 0.0}}}, "structure": {"cell": {"a": 4.977, "c": 24.103}, "sites": [["Y", "6c", 0, 0, 0.1278], ["Y", "6c", 0, 0, 0.3785], ["Pd", "6c", 0, 0, 0.2501], ["Ag", "3a", 0, 0, 0]], "relaxed_in": "r²SCAN", "starting_structure": "a calculated one from the Alexandria database"}, "ground_state": {"method": "r²SCAN", "program": "our DFT code", "energy_above_hull_meV_per_atom": 81, "magnetic_order": "none"}, "notes_on_the_results": {"notes": ["By Löwdin's projections, Pd's d orbitals hold 9.29 electrons, and dxy + dx²−y² − (dxz + dyz)/2 − dz² is 0.00, with z along the axis of Vzz. These counts move charge from anions to cations, so they compare only between sites with like neighbours, and to about 0.03 electron. A positive imbalance makes Vzz more positive, but uneven p orbitals, which aren't counted, often outweigh it.", "At Y1, Y2 and Ag, a coarser mesh of k-points may change the gradient by up to a quarter, or by 0.04 × 10²¹ V/m² where it is small."]}, "run_times": {"this_property": ["Our DFT code, r²SCAN single point with electric field gradients, 2 runs (7 atoms): 5 s (1,323 k-points) and 23 s (2,704 k-points) on 16 vCPUs.", "Our DFT code, r²SCAN single point (7 atoms, 500 k-points): 19 s on 4 vCPUs (Intel Xeon).", "Together these used 8.7 vCPU-minutes."]}}